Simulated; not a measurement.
{"formula": "VPd2", "space_group": "Immm", "property": "relaxed structure and formation energy", "method": {"name": "r²SCAN", "program": "dft", "known_error": "On magnetic metals in our tests, it missed measured formation enthalpies by 0.08 eV per atom and volumes by 2% on average."}, "notes": ["A learned potential took the relaxation's first steps, and DFT finished it. No distortion of lower symmetry was looked for, except any that an order of spins or orbitals brings, so the crystal may be unstable against one.", "The hull is built from a list of measured and predicted phases of these elements, in the same method. Most of those were relaxed by a learned potential and then loosely by DFT, which in a few left the potential's cell as it was.", "In our tests the cohesive energies of 22 transition metals missed by 0.4 eV per atom on average, and a compound carries its elements' errors in proportion.", "The states at the Fermi level are averaged over about 0.1 eV.", "The formation energy is relative to bcc V and fcc Pd (ferromagnetic in r²SCAN, unlike the real metal; the moments lower it by about 10 meV per atom).", "r²SCAN can give a metal moments that are too large, or that the real one lacks, and can choose the wrong order.", "r²SCAN's large moments on V made several metals' volumes over 5% too large in our tests."], "caution": "Some of these results are doubtful; see the notes after them.", "values": {"formation_energy_eV_per_atom": -0.314, "energy_above_hull_meV_per_atom": 0, "cohesive_energy_eV_per_atom": 4.6, "band_gap_eV": 0.0, "states_at_fermi_level_per_eV_per_atom": 0.63, "unenhanced_sommerfeld_coefficient_mJ_per_K2_per_mol_of_atoms": 1.48, "density_g_per_cm3": 10.12, "volume_Å3_per_atom": 14.43, "magnetic_order": "antiferromagnetic", "kind_of_order_is_decided_in_this_method": true, "net_moment_μB_per_formula_unit": 0.0, "dimensions_of_bonding": 3, "is_polar": false, "nearest_neighbours_Å": {"Pd–Pd": 2.71, "V–Pd": 2.71}, "neighbours": {"V": "10 Pd (8 at 2.71 and 2 at 2.79 Å) and 2 V at 2.75 Å [cuboctahedron]", "Pd": "7 Pd (1 at 2.71 and 6 at 2.75 Å) and 5 V (4 at 2.71 and 1 at 2.79 Å) [cuboctahedron]"}, "lowest_mixture_of_other_formulas": [{"formula": "VPd3", "space_group": "I4/mmm", "share_of_atoms": 0.762, "formation_energy_eV_per_atom": -0.278, "structure_is_from": "the Materials Project"}, {"formula": "V3Pd2", "space_group": "I4/mmm", "share_of_atoms": 0.238, "formation_energy_eV_per_atom": -0.228, "structure_is_from": "OQMD"}], "energy_above_that_mixture_meV_per_atom": -48}, "measured": ["Measured at an unlisted temperature: a = 2.750 Å, b = 3.751 Å and c = 8.250 Å (Giessen and Grant, Journal of the Less-Common Metals 8, 114, 1965; COD 1523676). The relaxed volume is 1.7% larger. In the measured cell, the relaxed fractional coordinates put every atom within 0.03 Å of its measured place.", "The measured temperature of disordering is 1178 K (quoted by Wolverton and Zunger, Physical Review B, 1995).", "Measured: volume 14.18 Å³/atom (diffraction)."], "structure": {"cell": {"a": 2.746, "b": 3.805, "c": 8.282}, "sites": [["V", "2a", 0, 0, 0], ["Pd", "4i", 0, 0, 0.3367]], "relaxed_in": "r²SCAN", "before_relaxation": {"source": "a measured one from the Crystallography Open Database", "space_group": "Immm", "cell": {"a": 2.75, "b": 3.751, "c": 8.25}, "sites": [["V", "2a", 0, 0, 0], ["Pd", "4i", 0, 0, 0.34]]}}, "notes_on_the_results": {"notes": ["Learned potentials relaxed some other structures of this formula and put them higher, and DFT didn't calculate them, so one may still be lower. The nearest is in space group Pnma, and is estimated to lie about 40 meV per atom higher.", "The relaxed crystal is itself among the listed phases, one from the Materials Project, and the Materials Project or the COD lists a sample in its space group.", "In its magnetic order, a distortion strains the crystal by up to 0.3%, which is averaged out in the structure that is given."]}, "run_times": {"relaxation_and_ground_state": ["r²SCAN single point, 17 runs: from 9 s (3 atoms, 1,125 k-points, light settings) to 76 s (6 atoms, 576 k-points, spin-polarised, light settings) on 4 vCPUs (Intel Xeon), summing to 12 min.", "r²SCAN single point, 3 runs (spin-polarised): from 31 s (6 atoms, 972 k-points) to 86 s (12 atoms, 288 k-points, light settings) on 16 vCPUs, summing to 3.0 min.", "r²SCAN relaxation, 4 runs (3 atoms, 1,024 k-points, spin-polarised): from 99 s to 4.0 min (both of those: 6 steps) on 4 vCPUs, summing to 12 min.", "r²SCAN relaxation, 4 runs (spin-polarised): from 85 s (6 atoms, 432 k-points, 9 steps) to 5.8 min (3 atoms, 5,488 k-points, 12 steps) on 16 vCPUs, summing to 14 min.", "r²SCAN single point with band energies (6 atoms, 972 k-points, bands at 654 k-points, spin-polarised): 64 s on 16 vCPUs (AMD EPYC).", "Together these used 6.5 vCPU-hours."]}}